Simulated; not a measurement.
{"material": "R-3m LaCuO₂(11-20) on R-3c GaF₃(11-20)", "family": "junctions of semiconductors and insulators", "design": {"substrate": "GaF3", "film": "LaCuO2", "fit": 1}, "method": "One abrupt interface between two stoichiometric slabs in vacuum, at 0 K, with the film strained to the substrate. Indices are on the axes of each space group's standard setting. Each crystal was relaxed beforehand in r²SCAN+rVV10 in VASP. The learned potential PET-MAD ranked its faces and endings, and with D3 chose the arrangement, and but for magnetic metals and some other magnets set the film's thinning and inner displacements and each slab's far face, which DFT holds as they are. r²SCAN+rVV10 in our DFT code (PAW, 480 eV, dipole correction) relaxed up to 6 Å on each side of the interface, and the same atoms of each slab alone, for up to three pairs of endings. The values are those of the pair with the highest work of separation less the cost of its two cuts, which is the potential's less what the bare slabs gain in DFT. Band edges are those of the unstrained bulk crystals in HSE06, plus any spin–orbit shift from r²SCAN in VASP, lined up by the atoms' potentials in each slab's middle, and followed to the interface along any field there.", "check_against_measurements": {"summary": "The valence offsets were compared with published measurements on 103 pairs, whatever face was measured, and the conduction offsets on 40, many of them derived from measured gaps. They were 0.91 and 0.93 eV off (root mean square). Half of the valence offsets were within 0.38 eV, but 19 missed by over 1 eV, and the worst by 3.9 eV. Sorted afterwards, those with a face that is said to be made neutral by a partly filled plane, or with a warning of a field, did no better than predicting no change, and those with a gap of over 6 eV were about 1.2 eV off. The work and the dipole are unchecked. About a fifth of the library was added after this comparison: most of its magnets, ordered alloys and semimetals, every crystal of over 24 atoms, and those with Pr, Nd or a noble gas.", "properties": {"valence offset": {"bar": "missed, with a mean error in a change of 0.92 eV, against a bar of 0.35 and 1.76 for predicting no change", "least_change_taken_as_resolved": "0.95 eV"}, "conduction offset": {"bar": "missed, with a mean error in a change of 0.70 eV, against a bar of 0.35 and 1.42 for predicting no change", "least_change_taken_as_resolved": "0.95 eV"}}}, "known_limit": "Our DFT code often warns that a k-mesh, which is shifted off Γ, lacks the crystal's symmetry. For 107 bulk crystals with that warning, the HSE06 gaps were within 0.1 eV of VASP's. Its effect on the slabs is untested.", "warnings": ["Nothing tests how far the two crystals would react in time, or whether this interface could be grown. Other faces, endings or oxygen contents can give very different values."], "caution": "Some of these results are doubtful; see the notes after them.", "substrate": {"formula": "GaF3", "space_group": "R-3c", "lattice_lengths_A": [4.829, 4.829, 13.186], "face": "(11-20)", "cells_in_the_ending": 1, "outer_planes_before_relaxing": "F₃, Ga₂ at 0.9 Å, F₃ at 1.7 Å, F₃ at 2.5 Å", "on_the_relaxed_bare_face": "each element's outermost atom lies at a depth of 0.0 Å for F and 1.4 Å for Ga", "hse06_gap_eV": 7.76, "r2scan_rvv10_gap_without_spin_orbit_coupling_eV": 6.19, "spin_orbit_coupling_included": true, "bare_ionisation_energy_eV": 13.41, "bare_electron_affinity_eV": 5.65}, "film": {"formula": "LaCuO2", "space_group": "R-3m", "lattice_lengths_A": [3.832, 3.832, 16.906], "face": "(11-20)", "cells_in_the_ending": 1, "outer_planes_before_relaxing": "LaCuO₂, LaCuO₂ at 1.9 Å", "on_the_relaxed_bare_face": "each element's outermost atom lies at a depth of 0.0 Å for La, 0.0 Å for O and 0.1 Å for Cu", "note": "The lattice lengths are the unstrained crystal's, and the bare levels the strained film's.", "hse06_gap_eV": 3.82, "r2scan_rvv10_gap_without_spin_orbit_coupling_eV": 2.72, "spin_orbit_coupling_included": true, "bare_ionisation_energy_eV": 4.83, "bare_electron_affinity_eV": 1.01}, "fit": "2 cells of LaCuO₂(11-20) on 2 of GaF₃(11-20), with [2-201] along [2-201], in 73.5 Å² and 208 atoms; the film is strained by −0.7% and −1.1% in the plane and +1.1% along its normal", "values": {"valence_offset_eV": 5.59, "conduction_offset_eV": 1.65, "work_of_separation_J_per_m2": 1.32, "shortest_distance_across_A": 1.82, "interface_dipole_eV": -2.99, "alignment": "staggered (type II), with the lower conduction edge in GaF₃ and the higher valence edge in LaCuO₂"}, "standard_errors": {}, "definitions": {"valence_offset_eV": "The film's valence edge less the substrate's.", "conduction_offset_eV": "The film's conduction edge less the substrate's.", "work_of_separation_J_per_m2": "The energy to part the interface into two relaxed slabs, with the film still strained.", "shortest_distance_across_A": "The shortest distance between an atom of the substrate and one of the film.", "interface_dipole_eV": "How far joining raises the film's levels against the substrate's, from where a common vacuum level puts them."}, "search": ["the learned potential PET-MAD, with D3's dispersion, relaxed 32 placings, and has a work of separation of 1.41 J/m² for this one", "GaF₃ ends, before relaxing and in one cell of its face, in F₃, Ga₂ at 0.9 Å, F₃ at 1.7 Å, F₃ at 2.5 Å", "LaCuO₂ ends, before relaxing and in one cell of its face, in LaCuO₂, LaCuO₂ at 1.9 Å"], "other_endings": [], "bonding": "shortest distance across 1.82 Å (O–Ga, the film's atom first); contacts within 1.17 times their covalent radii and 0.7 Å of both atoms' shortest: O–Ga 2.7 per nm² at 1.82–1.84 Å, La–F 9.5 per nm² at 2.48–2.96 Å", "structure": {"cell_A": [[0.725, 7.063, 0.0], [-10.41, 0.0, 0.0], [0.0, 0.0, 51.2]], "symbols": "F F F Ga Ga F F F F F F Ga Ga F F F F F F Ga Ga F F F F F F Ga Ga F F F F F F Ga Ga F F F F F F Ga Ga F F F F F F Ga Ga F F F F F F Ga Ga F F F F F F Ga Ga F F F F F F Ga Ga F F F F F F Ga Ga F F F F F F Ga Ga F F F F F F Ga Ga F F F F F F Ga Ga F F F F F F Ga Ga F F F F F F Ga Ga F F F La Cu O O La Cu O O La Cu O O La Cu O O La Cu O O La Cu O O La Cu O O La Cu O O La Cu O O La Cu O O La Cu O O La Cu O O La Cu O O La Cu O O La Cu O O La Cu O O La Cu O O La Cu O O La Cu O O La Cu O O", "substrate_atoms": 128, "positions_from_the_learned_potential_A": [[-1.19, 6.33, 6.77], [-3.19, 4.22, 6.9], [-2.39, 1.77, 7.6], [-2.29, 3.57, 8.22], [-1.84, 7.04, 8.2], [-2.04, 5.3, 9.02], [-4.23, 0.4, 8.94], [-0.62, 3.15, 8.95], [-3.29, 3.02, 9.7], [-1.54, 0.49, 9.67], [-4.65, 5.29, 9.93], [-4.45, 7.05, 10.56], [-4.87, 3.54, 10.56], [-5.04, 1.77, 11.17], [-1.25, 3.99, 11.45], [-2.85, 6.61, 11.44], [-0.27, 6.59, 12.09], [-3.85, 3.99, 12.1], [-2.42, 1.77, 12.35], [-2.24, 3.53, 12.99], [-1.88, 7.06, 12.99], [-2.06, 5.3, 13.65], [-4.21, 0.48, 13.87], [-0.63, 3.05, 13.87], [-3.24, 3.05, 14.53], [-1.61, 0.48, 14.53], [-4.66, 5.3, 14.75], [-4.48, 7.06, 15.41], [-4.84, 3.53, 15.41], [-5.02, 1.77, 16.06], [-1.24, 4.01, 16.29], [-2.87, 6.58, 16.29], [-0.27, 6.58, 16.94], [-3.85, 4.01, 16.94], [-2.42, 1.77, 17.16], [-2.24, 3.53, 17.82], [-1.88, 7.06, 17.82], [-2.06, 5.3, 18.48], [-4.21, 0.48, 18.7], [-0.63, 3.05, 18.7], [-3.24, 3.05, 19.36], [-1.61, 0.48, 19.36], [-4.66, 5.3, 19.58], [-4.48, 7.06, 20.24], [-4.84, 3.53, 20.24], [-5.02, 1.76, 20.93], [-1.24, 4.04, 21.15], [-2.9, 6.58, 21.23], [-0.24, 6.52, 21.77], [-3.89, 4.08, 21.81], [-2.44, 1.77, 22.04], [-2.31, 3.56, 22.6], [-2.51, 0.0, 22.66], [-1.99, 5.29, 23.37], [-4.08, 0.51, 23.67], [-0.66, 3.01, 23.43], [-3.18, 3.09, 24.24], [-1.49, 0.46, 24.17], [-4.58, 5.25, 24.31], [-4.62, 7.04, 24.84], [-4.78, 3.52, 25.21], [0.17, 1.96, 25.66], [-0.4, 4.16, 26.35], [-4.36, 6.44, 26.51], [-6.4, 6.33, 6.77], [-8.4, 4.22, 6.9], [-7.6, 1.77, 7.6], [-7.5, 3.57, 8.22], [-7.05, 7.04, 8.2], [-7.25, 5.3, 9.02], [-9.43, 0.4, 8.94], [-5.83, 3.15, 8.95], [-8.5, 3.02, 9.7], [-6.75, 0.49, 9.67], [-9.85, 5.29, 9.93], [-9.66, 7.05, 10.56], [0.33, 3.54, 10.56], [0.16, 1.77, 11.17], [-6.46, 3.99, 11.45], [-8.06, 6.61, 11.44], [-5.48, 6.59, 12.09], [-9.05, 3.99, 12.1], [-7.63, 1.77, 12.35], [-7.45, 3.53, 12.99], [-7.08, 7.06, 12.99], [-7.26, 5.3, 13.65], [-9.41, 0.48, 13.87], [-5.84, 3.05, 13.87], [-8.44, 3.05, 14.53], [-6.81, 0.48, 14.53], [-9.87, 5.3, 14.75], [-9.69, 7.06, 15.41], [-10.05, 3.53, 15.41], [-10.23, 1.77, 16.06], [-6.45, 4.01, 16.29], [-8.08, 6.58, 16.29], [-5.48, 6.58, 16.94], [-9.05, 4.01, 16.94], [-7.63, 1.77, 17.16], [-7.45, 3.53, 17.82], [-7.08, 7.06, 17.82], [-7.26, 5.3, 18.48], [-9.41, 0.48, 18.7], [-5.84, 3.05, 18.7], [-8.44, 3.05, 19.36], [-6.81, 0.48, 19.36], [-9.87, 5.3, 19.58], [-9.69, 7.06, 20.24], [-10.05, 3.53, 20.24], [-10.23, 1.76, 20.93], [-6.44, 4.04, 21.14], [-8.08, 6.56, 21.11], [-5.46, 6.64, 21.86], [-9.04, 3.96, 21.86], [-7.61, 1.78, 22.08], [-7.36, 3.55, 22.67], [-7.13, 7.05, 22.6], [-7.24, 5.3, 23.34], [-9.37, 0.51, 23.58], [-5.77, 3.05, 23.59], [-8.36, 3.1, 24.34], [-6.98, 0.43, 24.27], [-9.71, 5.36, 24.37], [-10.26, 0.05, 25.21], [0.32, 3.61, 24.78], [-5.27, 1.68, 25.69], [-6.38, 3.99, 25.97], [-0.43, 6.7, 26.52], [-5.08, 3.54, 44.43], [-5.45, 0.01, 44.3], [-0.67, 5.14, 44.35], [-3.95, 5.47, 44.36], [-7.87, 1.78, 42.66], [-7.5, 5.31, 42.59], [-8.51, 6.78, 42.62], [-6.49, 3.84, 42.62], [-0.24, 0.01, 40.65], [-5.44, 0.02, 40.67], [-0.85, 5.06, 40.67], [-3.75, 5.56, 40.67], [-7.87, 1.78, 38.75], [-7.5, 5.31, 38.75], [-8.48, 6.81, 38.75], [-6.52, 3.8, 38.75], [-0.24, 0.01, 36.81], [-5.44, 0.01, 36.81], [-0.86, 5.05, 36.81], [-3.74, 5.57, 36.81], [-7.87, 1.78, 34.88], [-7.5, 5.31, 34.87], [-8.48, 6.81, 34.88], [-6.52, 3.8, 34.87], [-0.24, 0.01, 32.94], [-5.44, 0.01, 32.94], [-0.86, 5.05, 32.94], [-3.74, 5.57, 32.94], [-7.88, 1.77, 30.97], [-7.63, 5.34, 31.09], [-8.55, 6.88, 30.96], [-6.64, 3.85, 31.18], [-0.46, 0.21, 29.02], [-5.32, 0.24, 29.15], [-0.83, 5.09, 29.17], [-3.8, 5.67, 29.21], [-7.85, 2.16, 27.21], [-7.86, 5.63, 27.44], [-8.97, 0.07, 26.52], [-7.56, 4.15, 28.36], [-0.24, 0.0, 44.43], [0.12, 3.54, 44.3], [-6.23, 1.61, 44.35], [-9.52, 1.94, 44.36], [-2.3, 5.31, 42.66], [-2.65, 1.78, 42.59], [-3.66, 3.25, 42.62], [-1.65, 0.31, 42.62], [-5.08, 3.54, 40.65], [0.12, 3.55, 40.67], [-6.42, 1.53, 40.67], [-9.32, 2.03, 40.67], [-2.3, 5.31, 38.75], [-2.66, 1.78, 38.75], [-3.64, 3.28, 38.75], [-1.68, 0.27, 38.75], [-5.08, 3.54, 36.81], [0.13, 3.55, 36.81], [-6.42, 1.52, 36.81], [-9.31, 2.04, 36.81], [-2.3, 5.31, 34.88], [-2.66, 1.78, 34.87], [-3.64, 3.28, 34.88], [-1.68, 0.27, 34.87], [-5.08, 3.54, 32.94], [0.13, 3.55, 32.94], [-6.42, 1.52, 32.94], [-9.31, 2.04, 32.94], [-2.32, 5.37, 31.04], [-2.76, 1.85, 30.99], [-3.75, 3.36, 30.95], [-1.72, 0.36, 31.14], [-5.34, 3.91, 29.11], [0.15, 3.58, 29.2], [-6.41, 1.67, 28.95], [-9.36, 2.02, 29.03], [-2.29, 5.44, 27.37], [-3.21, 2.16, 27.65], [-3.91, 3.71, 26.89], [-2.64, 0.64, 28.39]], "relaxed_positions_A": [[-1.19, 6.33, 6.77], [-3.19, 4.22, 6.9], [-2.39, 1.77, 7.6], [-2.29, 3.57, 8.22], [-1.84, 7.04, 8.2], [-2.04, 5.3, 9.02], [-4.23, 0.4, 8.94], [-0.62, 3.15, 8.95], [-3.29, 3.02, 9.7], [-1.54, 0.49, 9.67], [-4.65, 5.29, 9.93], [-4.45, 7.05, 10.56], [-4.87, 3.54, 10.56], [-5.04, 1.77, 11.17], [-1.25, 3.99, 11.45], [-2.85, 6.61, 11.44], [-0.27, 6.59, 12.09], [-3.85, 3.99, 12.1], [-2.42, 1.77, 12.35], [-2.24, 3.53, 12.99], [-1.88, 7.06, 12.99], [-2.06, 5.3, 13.65], [-4.21, 0.48, 13.87], [-0.63, 3.05, 13.87], [-3.24, 3.05, 14.53], [-1.61, 0.48, 14.53], [-4.66, 5.3, 14.75], [-4.48, 7.06, 15.41], [-4.84, 3.53, 15.41], [-5.02, 1.77, 16.06], [-1.24, 4.01, 16.29], [-2.87, 6.58, 16.29], [-0.27, 6.58, 16.94], [-3.85, 4.01, 16.94], [-2.42, 1.77, 17.16], [-2.24, 3.53, 17.82], [-1.88, 7.06, 17.82], [-2.06, 5.3, 18.48], [-4.21, 0.48, 18.7], [-0.63, 3.05, 18.7], [-3.24, 3.05, 19.36], [-1.61, 0.48, 19.36], [-4.66, 5.3, 19.58], [-4.48, 7.06, 20.24], [-4.84, 3.53, 20.24], [-5.03, 1.77, 20.88], [-1.26, 3.98, 21.1], [-2.91, 6.63, 21.24], [-0.24, 6.56, 21.76], [-3.86, 4.05, 21.75], [-2.46, 1.74, 22.03], [-2.31, 3.52, 22.63], [-2.49, -0.01, 22.73], [-1.97, 5.26, 23.32], [-4.03, 0.43, 23.78], [-0.66, 2.98, 23.36], [-3.25, 3.07, 24.19], [-1.44, 0.4, 24.25], [-4.6, 5.28, 24.35], [-4.67, 7.04, 24.92], [-4.82, 3.55, 25.26], [0.27, 2.06, 25.78], [-1.13, 4.2, 25.81], [-4.59, 6.46, 26.61], [-6.4, 6.33, 6.77], [-8.4, 4.22, 6.9], [-7.6, 1.77, 7.6], [-7.5, 3.57, 8.22], [-7.05, 7.04, 8.2], [-7.25, 5.3, 9.02], [-9.43, 0.4, 8.94], [-5.83, 3.15, 8.95], [-8.5, 3.02, 9.7], [-6.75, 0.49, 9.67], [-9.85, 5.29, 9.93], [-9.66, 7.05, 10.56], [0.33, 3.54, 10.56], [0.16, 1.77, 11.17], [-6.46, 3.99, 11.45], [-8.06, 6.61, 11.44], [-5.48, 6.59, 12.09], [-9.05, 3.99, 12.1], [-7.63, 1.77, 12.35], [-7.45, 3.53, 12.99], [-7.08, 7.06, 12.99], [-7.26, 5.3, 13.65], [-9.41, 0.48, 13.87], [-5.84, 3.05, 13.87], [-8.44, 3.05, 14.53], [-6.81, 0.48, 14.53], [-9.87, 5.3, 14.75], [-9.69, 7.06, 15.41], [-10.05, 3.53, 15.41], [-10.23, 1.77, 16.06], [-6.45, 4.01, 16.29], [-8.08, 6.58, 16.29], [-5.48, 6.58, 16.94], [-9.05, 4.01, 16.94], [-7.63, 1.77, 17.16], [-7.45, 3.53, 17.82], [-7.08, 7.06, 17.82], [-7.26, 5.3, 18.48], [-9.41, 0.48, 18.7], [-5.84, 3.05, 18.7], [-8.44, 3.05, 19.36], [-6.81, 0.48, 19.36], [-9.87, 5.3, 19.58], [-9.69, 7.06, 20.24], [-10.05, 3.53, 20.24], [-10.22, 1.76, 20.88], [-6.44, 4.01, 21.1], [-8.08, 6.56, 21.06], [-5.49, 6.63, 21.77], [-9.02, 3.98, 21.77], [-7.64, 1.78, 21.97], [-7.37, 3.52, 22.68], [-7.15, 7.07, 22.58], [-7.23, 5.31, 23.25], [-9.41, 0.52, 23.52], [-5.79, 3.05, 23.51], [-8.47, 3.07, 24.19], [-6.93, 0.51, 24.12], [-9.58, 5.33, 24.46], [-10.13, 0.05, 25.26], [0.24, 3.63, 24.8], [-5.32, 1.68, 25.69], [-6.54, 3.92, 25.76], [-0.12, 6.58, 26.61], [-5.09, 3.51, 44.55], [-5.46, -0.01, 44.42], [-0.68, 5.12, 44.47], [-3.96, 5.45, 44.48], [-7.88, 1.76, 42.78], [-7.51, 5.29, 42.71], [-8.52, 6.76, 42.74], [-6.51, 3.82, 42.74], [-0.25, -0.01, 40.77], [-5.46, -0.0, 40.79], [-0.86, 5.04, 40.79], [-3.76, 5.54, 40.79], [-7.88, 1.76, 38.87], [-7.51, 5.29, 38.87], [-8.5, 6.79, 38.87], [-6.54, 3.78, 38.87], [-0.25, -0.01, 36.93], [-5.45, -0.01, 36.93], [-0.87, 5.03, 36.93], [-3.75, 5.55, 36.93], [-7.88, 1.76, 34.99], [-7.51, 5.29, 34.99], [-8.5, 6.79, 35.0], [-6.54, 3.78, 34.99], [-0.25, -0.01, 33.06], [-5.45, -0.01, 33.06], [-0.87, 5.03, 33.06], [-3.75, 5.55, 33.06], [-7.89, 1.78, 31.1], [-7.64, 5.36, 31.15], [-8.58, 6.88, 31.03], [-6.66, 3.85, 31.25], [-0.47, 0.22, 29.19], [-5.41, 0.18, 29.29], [-0.85, 5.1, 29.15], [-3.78, 5.67, 29.32], [-7.77, 2.13, 27.29], [-7.69, 5.65, 27.32], [-8.63, 0.06, 26.29], [-7.41, 4.18, 28.28], [-0.25, -0.02, 44.55], [0.1, 3.52, 44.42], [-6.24, 1.59, 44.47], [-9.53, 1.92, 44.48], [-2.32, 5.29, 42.78], [-2.67, 1.76, 42.71], [-3.68, 3.23, 42.74], [-1.66, 0.28, 42.74], [-5.1, 3.52, 40.77], [0.11, 3.53, 40.79], [-6.43, 1.51, 40.79], [-9.33, 2.01, 40.79], [-2.31, 5.29, 38.87], [-2.67, 1.76, 38.87], [-3.65, 3.26, 38.87], [-1.69, 0.25, 38.87], [-5.09, 3.52, 36.93], [0.11, 3.52, 36.93], [-6.44, 1.5, 36.93], [-9.32, 2.02, 36.93], [-2.31, 5.29, 34.99], [-2.67, 1.76, 34.99], [-3.65, 3.26, 35.0], [-1.69, 0.25, 34.99], [-5.09, 3.52, 33.06], [0.11, 3.52, 33.06], [-6.44, 1.5, 33.06], [-9.32, 2.02, 33.06], [-2.29, 5.25, 31.16], [-2.79, 1.78, 31.12], [-3.75, 3.3, 31.05], [-1.77, 0.3, 31.19], [-5.31, 3.87, 29.26], [0.13, 3.59, 29.12], [-6.39, 1.67, 29.09], [-9.35, 2.03, 29.03], [-2.35, 5.62, 27.43], [-3.18, 2.19, 27.53], [-3.95, 3.74, 26.87], [-2.57, 0.68, 28.2]], "largest_force_eV_per_A": 0.066}, "notes_on_the_results": {"warnings": ["The joined cell has rearranged, moving an atom of F in GaF₃ by 2.5 Å and an atom of O in LaCuO₂ by 1.4 Å, and another search could end elsewhere.", "The calculated cell of GaF₃ differs in shape from its measured one by over 5%, so the fit and the strains may not be the real crystal's."]}, "run_times": ["structure search with the learned potential PET-MAD and D3 (208 atoms): 520 s on 16 vCPUs (Intel Xeon).", "r²SCAN+rVV10 potentials and edges of a bulk crystal in our DFT code, 2 runs (4 to 8 atoms): 7 to 9 s each on 16 vCPUs (AMD EPYC, Intel Xeon).", "HSE06 band edges of a bulk crystal in our DFT code, 2 runs (4 to 8 atoms): 7 to 15 s each on 16 vCPUs (AMD EPYC, Intel Xeon).", "r²SCAN+rVV10 relaxation of a slab in our DFT code, 3 runs (80 to 208 atoms): 118 to 890 s each on 16 vCPUs (Intel Xeon).", "r²SCAN+rVV10 single point of a slab in our DFT code, 3 runs (80 to 208 atoms): 91 to 248 s each on 16 vCPUs (Intel Xeon)."]}